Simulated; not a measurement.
{"guest": "H", "face": "θ-CuAl₂(001)", "about": "H in place of Al, from the face inwards. That bears on whether it gathers at the face of a growing film of CuAl2, or is buried in it. The face was cut from the crystal with a = 6.04, c = 4.87 Å, with Al outermost.", "method": "Plane-wave PAW DFT in VASP 6.6.1, with its usual datasets at 450 eV. rev-vdW-DF2 made the structures, from the proposals of the learned potential PET-MAD. RPBE, BEEF-vdW and r²SCAN+rVV10 are single points on those, with all lengths scaled to each one's own lattice. The face is an ideal one, in a small cell with no other defect, and energies are electronic unless they say otherwise. The slab is Al48Cu20, 11.9 Å thick with its lowest 24 atoms held, in a cell of 0.73 nm² by 25.7 Å. Its k-mesh is 3×3 for structures and 4×4 shifted for energies, which are extrapolated from a Gaussian smearing of 0.2 eV, and have a dipole correction. The slab's runs have no spin, and each state was tested for a magnet from one start in rev-vdW-DF2. Against rev-vdW-DF2's, lengths are +1.1% in RPBE, +0.4% in BEEF-vdW, -1.1% in r²SCAN+rVV10. The guest is counted from ½ H2, in the gas, and the atom that it replaces from solid Al, which needn't be in equilibrium with this compound.", "search": "One Al atom was replaced in each of 3 of its planes. At each site, PET-MAD relaxed 32 starts up to 1.5 Å off the site, and DFT the lowest one or two that stayed within 2.4 Å of it and left the other atoms on theirs. Any structure in which whole planes of the film had slid was set aside, even if lower, since these values are for the unfaulted film. The guest may be lower between the atoms, on top of the face, or where a neighbour has filled the site, none of which is sought here, and nor is any barrier.", "known_errors": ["Our check against measurements, mostly quoted ones, had only lone atoms in pure metals, with no halogen and only two on a lattice site. It added the interstitials' zero-point energies. For the deepest H's energy against the enthalpy of solution in the bulk, in 14 cases (H), rev-vdW-DF2 was off by a mean 0.11 eV (24% of their mean size), and by 21% in the changes between them, which met our mark. The first figure is 42% in RPBE, 52% in BEEF-vdW and 23% in r²SCAN+rVV10. For the face's state against the deepest, beside the enthalpy of segregation, in 15 cases (C, S, Si and H), rev-vdW-DF2 was off by a mean 0.29 eV (23% of their mean size), and by 56% in the changes between them, which missed our mark. The first figure is 25% in RPBE, 25% in BEEF-vdW and 30% in r²SCAN+rVV10. Those on a lattice site were off by 0.70 eV (50%) and 0.75 eV (79%), against measurements that we had marked beforehand as weak.", "In random samples, the differences between a case's states and tops moved by a mean 0.01 eV (1% of their mean size) and at most 0.10 eV, in 174 cases, with two more k-points each way in rev-vdW-DF2. Lone atoms' formation energies then moved by a mean 0.01 eV (1% of their mean size) and at most 0.14 eV, in 171 cases. The Bader charges' grid wasn't tested.", "Our DFT code, a second code with its own datasets, differed on the energies between states and tops by a mean 0.02 eV (1% of their mean size) and at most 0.14 eV, in 122 cases, and in r²SCAN+rVV10 by a mean 0.02 eV (1% of their mean size) and at most 0.15 eV, in 122 cases. It didn't repeat the formation energies.", "On lattice sites, a larger slab moved those differences in rev-vdW-DF2 by a mean 0.11 eV (13% of their mean size) and at most 0.53 eV, in 18 cases, and the formation energies by a mean 0.09 eV (5% of their mean size) and at most 0.59 eV, in 20 cases.", "Between the atoms, a larger slab moved those differences in rev-vdW-DF2 by a mean 0.08 eV (4% of their mean size) and at most 0.37 eV, in 9 cases, and the formation energies by a mean 0.05 eV (4% of their mean size) and at most 0.20 eV, in 9 cases.", "With three times the starts, on the same potential, 1 of 119 states and 1 of 15 tops were new or over 0.05 eV lower."], "sites": [{"site_under_the_outermost_atoms_Å": 0.0, "the_guest_lies": "at the side of the vacancy, whose own cost these energies include", "formation_energy_eV": {"rev-vdW-DF2": 0.39, "RPBE": 0.44, "BEEF-vdW": 0.38, "r²SCAN+rVV10": 0.39, "range": "0.06 eV, 15% of their mean size", "signs": "agree"}, "energy_over_that_at_4.7_Å_eV": {"rev-vdW-DF2": -0.94, "RPBE": -0.97, "BEEF-vdW": -1.09, "r²SCAN+rVV10": -1.04, "range": "0.15 eV, 15% of their mean size", "signs": "agree"}, "in_rev-vdW-DF2": {"move_off_the_site_Å": 2.17, "height_over_the_clean_face's_outermost_atoms_Å": 1.08, "nearest_neighbours_Å": {"Al": [1.74, 1.94]}, "bader_charge_e": -0.78, "largest_move_of_a_film_atom_Å": 0.43, "it_and_its_neighbours_Å": "H 0.00 0.00 1.08; Al 0.97 0.82 -0.12; Al -0.23 -1.70 0.17"}}, {"site_under_the_outermost_atoms_Å": 2.3, "the_guest_lies": "at the side of the vacancy, whose own cost these energies include", "formation_energy_eV": {"rev-vdW-DF2": 1.1, "RPBE": 1.22, "BEEF-vdW": 1.27, "r²SCAN+rVV10": 1.22, "range": "0.17 eV, 14% of their mean size", "signs": "agree"}, "energy_over_that_at_4.7_Å_eV": {"rev-vdW-DF2": -0.23, "RPBE": -0.19, "BEEF-vdW": -0.21, "r²SCAN+rVV10": -0.21, "range": "0.04 eV, 19% of their mean size", "signs": "agree"}, "in_rev-vdW-DF2": {"move_off_the_site_Å": 1.41, "height_over_the_clean_face's_outermost_atoms_Å": -1.51, "nearest_neighbours_Å": {"Al": [1.76, 1.94, 1.95]}, "bader_charge_e": -0.88, "largest_move_of_a_film_atom_Å": 0.34, "it_and_its_neighbours_Å": "H 0.00 0.00 -1.51; Al 1.54 0.00 -2.35; Al 0.10 -1.30 -0.08; Al 0.10 1.30 -0.07"}}, {"site_under_the_outermost_atoms_Å": 4.7, "the_guest_lies": "at the side of the vacancy, whose own cost these energies include", "formation_energy_eV": {"rev-vdW-DF2": 1.33, "RPBE": 1.41, "BEEF-vdW": 1.47, "r²SCAN+rVV10": 1.43, "range": "0.14 eV, 10% of their mean size", "signs": "agree"}, "in_rev-vdW-DF2": {"move_off_the_site_Å": 1.69, "height_over_the_clean_face's_outermost_atoms_Å": -3.59, "nearest_neighbours_Å": {"Al": [1.85, 1.89, 1.89]}, "bader_charge_e": -0.92, "largest_move_of_a_film_atom_Å": 0.15, "it_and_its_neighbours_Å": "H 0.00 0.00 -3.59; Al -1.47 0.00 -4.72; Al -0.08 1.39 -2.31; Al -0.08 -1.39 -2.31"}}], "doubts": ["Some of these results are doubtful; see the notes after them."], "notes_on_the_results": {"doubts": ["The state at 0.0 Å isn't the lowest that was found. A structure with the guest over 2.4 Å from the site lies 0.09 eV lower, in rev-vdW-DF2 on the structures' mesh, and such structures weren't sought for themselves."]}, "run_times": ["rev-vdW-DF2 single points on a crystal at several volumes in VASP, 2 runs (1 to 6 atoms): 364 to 532 s each on 16 vCPUs (AMD EPYC).", "RPBE single points on a crystal at several volumes in VASP, 2 runs (1 to 6 atoms): 19 to 125 s each on 16 vCPUs (AMD EPYC).", "BEEF-vdW single points on a crystal at several volumes in VASP, 2 runs (1 to 6 atoms): 347 to 625 s each on 16 vCPUs (AMD EPYC).", "r²SCAN+rVV10 single points on a crystal at several volumes in VASP, 2 runs (1 to 6 atoms): 100 to 693 s each on 16 vCPUs (AMD EPYC).", "a search with the learned potential PET-MAD, 4 runs (68 atoms): 62 to 79 s each on 16 vCPUs (AMD EPYC).", "rev-vdW-DF2 relaxation of a slab in VASP, with the learned potential PET-MAD choosing the steps, 9 runs (68 atoms): 503 to 993 s each on 16 vCPUs (AMD EPYC, Intel Xeon).", "rev-vdW-DF2 single point on a slab in VASP, with Bader's charges by critic2, 5 runs (68 atoms): 416 to 605 s each on 16 vCPUs (AMD EPYC, Intel Xeon).", "RPBE, BEEF-vdW and r²SCAN+rVV10 single points on a slab in VASP, 4 runs (68 atoms): 2,288 to 3,085 s each on 16 vCPUs (AMD EPYC, Intel Xeon).", "rev-vdW-DF2 test for spin in VASP, 4 runs (68 atoms): 1,015 to 4,175 s each on 16 vCPUs (AMD EPYC, Intel Xeon).", "rev-vdW-DF2 relaxation of a molecule, and its single points in four functionals, in VASP (2 atoms): 132 s on 16 vCPUs (AMD EPYC)."]}